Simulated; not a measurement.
{"formula": "MnFeIrSi", "space_group": "F-43m", "property": "Mössbauer parameters", "of": {"nucleus": "193Ir"}, "method": {"name": "r²SCAN", "program": "dft", "known_error": "These runs use the DFT code's usual PAW data, as the ground state did."}, "notes": ["The hyperfine field rests on the calculated magnetic order, leaves out its orbital and dipolar parts, which can be as large, and isn't given as a value. It has hardly been tested at this nucleus, and may be several times off.", "Spin–orbit coupling is left out, which can move the gradients at and beside Ir. In our tests it moved some heavy elements' by next to nothing, and Bi's in Bi₂Se₃ by over half.", "The gradients are those of the magnetic state, whose order, uneven filling of the orbitals or slight distortion can give a site a gradient or an asymmetry that the structure's symmetry forbids.", "The remaining notes are on the crystal's structure and ground state.", "r²SCAN puts the magnetic metals Cr, Fe and Co too low in energy beside many of their compounds, so one that has been made can seem unstable, most of all where that element is among its competing phases.", "r²SCAN can give a metal moments that are too large, or that the real one lacks, and can choose the wrong order."], "caution": "The crystal's structure or ground state is in some doubt; see the notes after the results.", "values": {"sites": {"Ir": {"isomer_shift_mm_per_s": 0.46, "quadrupole_splitting_mm_per_s": 0.7, "Vzz_1e21_V_per_m2": 4.53, "asymmetry": 0, "Vzz_axis": "along ⟨111⟩ (along its bonds to Mn and Si)", "contact_hyperfine_field_T": null}}}, "structure": {"cell": {"a": 5.826}, "sites": [["Mn", "4a", 0, 0, 0], ["Fe", "4c", 0.25, 0.25, 0.25], ["Ir", "4d", 0.75, 0.75, 0.75], ["Si", "4b", 0.5, 0.5, 0.5]], "relaxed_in": "r²SCAN", "starting_structure": "a calculated one from the Open Quantum Materials Database"}, "ground_state": {"method": "r²SCAN", "program": "dft", "energy_above_hull_meV_per_atom": 128, "magnetic_order": "antiferromagnetic"}, "notes_on_the_results": {"notes": ["The parameters are for atoms at rest. Velocities are for the γ ray of 73 keV. The splitting has the sign of eQVzz, for the ground level's tabulated quadrupole moment Q of +751 mb (Stone, IAEA, INDC(NDS)-0833, 2021).", "At Ir the calculation gives a contact hyperfine field of size 26.9 T.", "By Löwdin's projections in the DFT code, Ir's d orbitals hold 8.14 electrons, and dxy + dx²−y² − (dxz + dyz)/2 − dz² is +0.06, with z along the axis of Vzz. These counts move charge from anions to cations, so they compare only between sites with like neighbours, and to about 0.03 electron. A positive imbalance makes Vzz more positive, but uneven p orbitals, which aren't counted, often outweigh it.", "The isomer shift is against Ir metal, from the density at the nucleus by a straight line that is fitted to the measured shifts of 7 sites. So few sites make the known error itself unsure, and five of them are complex ions, which we calculated in salts of our own choice.", "The structure's symmetry would allow no gradient at Ir, but the magnetic order, or a distortion too slight to be shown, breaks that symmetry.", "The remaining notes are on the crystal's structure and ground state.", "In its magnetic order, a distortion strains the crystal by up to 0.7% and shifts atoms by up to 0.04 Å, which is averaged out in the structure that is given."]}, "run_times": {"this_property": ["r²SCAN single point with electric field gradients (8 atoms, 4,000 k-points, spin-polarised): 54 s on 16 vCPUs (Intel Xeon).", "r²SCAN single point with electric field gradients on a coarser k-mesh as a check (8 atoms, 2,048 k-points, spin-polarised): 3.8 min on 4 vCPUs (Intel Xeon).", "r²SCAN single point (8 atoms, 864 k-points, spin-polarised): 69 s on 4 vCPUs (AMD EPYC).", "Together these used 34 vCPU-minutes."]}}